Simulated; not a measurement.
{"what": "The passage of one Au atom through monolayer 1H-WSe₂ with two neighbouring empty Se columns.", "series": ["Metals through monolayer 1H-WSe₂ with two neighbouring empty Se columns (the metal changes)", "Au through openings in monolayer 1H-WSe₂ (the opening changes)"], "method": "Plane-wave PAW DFT in our DFT code, with a smooth cutoff about 450 eV, Gaussian smearing of 0.01 eV, a dipole correction and a search for lower electronic states at each minimum and top. Structures, and every value that names no other method, are from r²SCAN+rVV10 on Γ alone, at its own lattice constant. The values of HSE06+rVV10, rev-vdW-DF2, RPBE are single points at those structures, and not their own minima or saddles. HSE06's rVV10 has our DFT code's own fitted damping. RPBE has no dispersion. Each value under energies includes the change that r²SCAN+rVV10 gave on a Γ-centred 3×3 k-mesh. The periodic cell is neutral, with one guest, and the sheet free-standing, with no substrate, metal film or field. Energies are static, with no zero-point or thermal terms, and with collinear spin and no spin–orbit coupling.", "search": "The learned potential PET-MAD-S 1.6 proposed the structures: it dropped the atom on up to ten spots of each face (or of one, where they're alike) and put it at 16 random places in the sheet, all within 3.1 Å of the defect's middle, and relaxed 14 ways through, of which 2 had their minima relaxed in DFT. The minima and tops given here were then relaxed in r²SCAN+rVV10, with every atom free and the cell fixed, the tops by a climbing elastic band. The atom was also dropped into the widest channel in r²SCAN+rVV10 itself. The path is the lowest over all those hops, which may be joined through copies by symmetry. Hops that looked far lower than the highest weren't climbed. No path was tried on which the atom stays behind in place of one of the sheet's, so a lower route may exist.", "lab_check": "The barriers are unchecked, as we found no measured one for a metal's passage through a known opening. Against related measurements, mostly on supported sheets or bulk crystals, r²SCAN+rVV10 missed two of our marks. Taking a top under the free atom's energy plus 0.3 eV as passable, it gave 4 of 5 reported outcomes (3 of them inferred with DFT's help), but not the only one that was blocked, Au at bilayer silica. For K on graphene it gave a binding 46% (0.46 eV) stronger, and a height just over 7% lower, than those on graphite, against marks of 25% and 7%. It met our marks on 6 bond lengths in graphene's holes (1.2% off on average; 4 are EXAFS fits of N-doped carbon powders) and on adatoms' sites and magnetism (5 of 6 right, but not Co's site).", "known_errors": "The search can miss a lower path or minimum. A second one, with other random starts and twice the effort, moved 5 of 58 random cases' barriers by over 0.1 eV: one down by 0.4 eV (53%), and four up by 8 to 14%. Another learned potential led DFT to a barrier over 0.1 eV lower in 2 of 27 (by 4 to 5%), and to such a deeper minimum in 1 of 28 (by 7% of its binding). Cells about twice as large moved 10 barriers by 0.05 eV on average (1.5% of their mean, but 45% of the smallest), and their binding energies by up to 7%, though the cases that depend most on the k-mesh weren't among them. In 4 cases VASP, on the same structures, differed by up to 0.02 eV in the barrier (at most 8%) and up to 0.13 eV in the binding energy (29% of that one).", "definitions": "A minimum counts if the guest has pulled none of the sheet's atoms from its place and lies within 3.9 Å of the defect's axis, or else only where no other was found. A landing is the lowest such one that an atom dropped from that side relaxed into, which can lie within the sheet, or at which the proposed paths stopped at over 2.2 Å from the middle on that side, if the way from there has the same top. A barrier is the path's top over that landing, so it leaves out the energy to get away again afterwards. The binding energy is the free atom's and the empty sheet's, less that of the deepest minimum that counts, which needn't lie on the path. A height is over the sheet's middle plane, as that lies about the atom. The solid metal is fcc Au.", "empty_sheet": {"cell": "W27Se50", "unstrained_lattice_constant_A": 3.299, "faces_are_alike": true, "widest_straight_channel_radius_to_the_nuclei_A": 1.65, "cell_moment_muB": {"r²SCAN+rVV10": 0.0, "HSE06+rVV10": 0.0, "rev-vdW-DF2": 0.0, "RPBE": 0.0}, "highest_filled_and_lowest_empty_level_from_the_upper_vacuum_eV": {"r²SCAN+rVV10": [-5.37, -4.51], "HSE06+rVV10": [-5.61, -4.37]}, "about": "This is the lowest form that was found from starts near the plain cut. One whose atoms have hopped to other sites could be lower.", "largest_move_as_the_opening_relaxed_A": 0.38}, "free_atom_moment_muB": {"r²SCAN+rVV10": 1.0, "HSE06+rVV10": 1.0, "rev-vdW-DF2": 1.0, "RPBE": 1.0}, "outcome": "In r²SCAN+rVV10 the opening holds the atom 2.5 eV more tightly than the perfect sheet does, so getting away costs more than passing.", "energies": {"barrier_from_above_eV": {"r²SCAN+rVV10": 1.11, "HSE06+rVV10": 1.0, "rev-vdW-DF2": 1.29, "RPBE": 1.61}, "binding_energy_eV": {"r²SCAN+rVV10": 3.41, "HSE06+rVV10": 3.41, "rev-vdW-DF2": 2.99, "RPBE": 2.02}, "top_over_the_free_atom_eV": {"r²SCAN+rVV10": -2.3, "HSE06+rVV10": -2.41, "rev-vdW-DF2": -1.7, "RPBE": -0.41}, "deepest_minimum_over_the_solid_metal_eV": {"r²SCAN+rVV10": 0.4}, "top_over_the_solid_metal_eV": {"r²SCAN+rVV10": 1.51}, "deepest_minimum_over_an_adatom_on_the_perfect_sheet_eV": {"r²SCAN+rVV10": -2.46, "HSE06+rVV10": -2.6, "rev-vdW-DF2": -2.13, "RPBE": -1.77}, "top_over_an_adatom_on_the_perfect_sheet_eV": {"r²SCAN+rVV10": -1.35, "HSE06+rVV10": -1.6, "rev-vdW-DF2": -0.84, "RPBE": -0.16}}, "agreement": {"barrier_from_above": "The 4 functionals span 0.61 eV (55% of r²SCAN+rVV10's value), and agree on the sign.", "binding_energy": "The 4 functionals span 1.39 eV (41% of r²SCAN+rVV10's value), and agree on the sign.", "top_over_the_free_atom": "The 4 functionals span 2.00 eV (87% of r²SCAN+rVV10's value), and agree on the sign."}, "rates": {"about": "log₁₀ of the passages a second of an atom at the upper landing, by Arrhenius's law with an assumed, and not calculated, attempt frequency of 10¹³ per second. It leaves out getting away on the far side, and the atom's leaving by easier ways.", "at_100_C": {"r²SCAN+rVV10": -2.0, "HSE06+rVV10": -0.5, "rev-vdW-DF2": -4.4, "RPBE": -8.7, "spread_in_decades": 8.2}, "at_400_C": {"r²SCAN+rVV10": 4.7, "HSE06+rVV10": 5.5, "rev-vdW-DF2": 3.3, "RPBE": 0.9, "spread_in_decades": 4.6}}, "landing_from_above": {"height_A": 2.05, "nearest_neighbours_A": {"W": [2.7, 2.74, 2.74]}, "guest_hirshfeld_moment_muB": 0.03, "guest_bader_charge_e": -0.3, "largest_move_of_a_sheet_atom_A": 0.32, "cell_moment_muB": {"r²SCAN+rVV10": 1.0, "HSE06+rVV10": 1.0, "rev-vdW-DF2": 1.0, "RPBE": 1.0}, "highest_filled_and_lowest_empty_level_from_the_upper_vacuum_eV": {"r²SCAN+rVV10": [-4.93, -4.51], "HSE06+rVV10": [-5.2, -4.38]}}, "top_of_the_path": {"height_A": 0.0, "nearest_neighbours_A": {"W": [2.45, 2.53, 2.56]}, "guest_hirshfeld_moment_muB": 0.1, "guest_bader_charge_e": -0.81, "sheet_bonds_opened": ["W–W from 2.80 to 4.62 Å", "W–W from 2.75 to 3.32 Å"], "sheet_bonds_made": ["Se–W from 4.11 to 2.68 Å", "Se–W from 4.11 to 2.68 Å"], "largest_move_of_a_sheet_atom_A": 1.48, "cell_moment_muB": {"r²SCAN+rVV10": 1.0, "HSE06+rVV10": 1.0, "rev-vdW-DF2": 1.0, "RPBE": 1.0}, "highest_filled_and_lowest_empty_level_from_the_upper_vacuum_eV": {"r²SCAN+rVV10": [-5.09, -4.61], "HSE06+rVV10": [-5.36, -4.45]}, "energy_of_bending_the_sheet_alone_eV": 3.27}, "path": {"about": "From above to below, in r²SCAN+rVV10, without the finer mesh. Energies count from the landing from above, and the images' include the smearing's entropy.", "steps": [{"minimum_eV": 0.0, "height_A": 2.05, "nearest_neighbours_A": {"W": [2.7, 2.74, 2.74]}}, {"hop": "climbed", "top_eV": 1.01, "images_height_A": [2.05, 1.86, 1.39, 1.08, 0.83], "images_eV": [0.0, 0.27, 0.81, 1.01, 0.83], "images_cell_moment_muB": [1.0, 1.0, 1.0, 1.0, 1.0]}, {"minimum_eV": 0.83, "height_A": 0.83, "nearest_neighbours_A": {"W": [2.52, 2.55, 2.67]}}, {"hop": "climbed", "top_eV": 1.09, "images_height_A": [0.83, 0.47, 0.0, -0.47, -0.83], "images_eV": [0.83, 0.93, 1.09, 0.93, 0.83], "images_cell_moment_muB": [1.0, 1.0, 1.0, 1.0, 1.0]}, {"minimum_eV": 0.83, "height_A": -0.83, "nearest_neighbours_A": {"W": [2.52, 2.55, 2.67]}}, {"hop": "a copy of another by symmetry", "top_eV": 1.01, "images_height_A": [-0.83, -1.08, -1.39, -1.86, -2.05], "images_eV": [0.83, 1.01, 0.81, 0.27, 0.0], "images_cell_moment_muB": [1.0, 1.0, 1.0, 1.0, 1.0]}, {"minimum_eV": 0.0, "height_A": -2.05, "nearest_neighbours_A": {"W": [2.7, 2.74, 2.74]}}], "crosses_this_far_from_the_axis_A": 1.0, "higher_paths_tops_eV": [1.55]}, "structures": {"about": "Cartesian positions in Å, from r²SCAN+rVV10, of the guest and of 24 of the sheet's atoms about its way.", "cell": [[14.846, 8.572, 0.0], [-14.846, 8.572, 0.0], [0.0, 0.0, 17.0]], "empty": ["W 2.13 -0.62 0.00", "Se 3.93 -1.40 1.64", "Se 3.93 -1.40 -1.64", "Se -3.95 1.44 1.66", "Se -3.95 1.44 -1.66", "W -0.66 -0.38 0.00", "W -2.23 2.23 0.00", "Se -2.43 4.16 1.64", "Se -2.43 4.16 -1.64", "W 0.53 2.15 0.00", "Se 2.18 1.26 1.67", "Se 2.18 1.26 -1.67", "W -0.82 5.17 0.00", "Se 0.76 4.10 1.64", "Se 0.76 4.10 -1.64", "W 3.99 2.30 0.00", "W -2.34 -3.18 0.00", "Se -0.73 -4.14 1.66", "Se -0.73 -4.14 -1.66", "W 0.82 -3.04 0.00", "Se 2.39 -4.18 1.64", "W -3.93 -0.43 0.00", "Se -2.17 -1.25 1.72", "Se -2.17 -1.25 -1.72"], "landing_from_above": ["Au -0.81 1.22 2.09", "W 2.17 -0.60 0.02", "Se 3.96 -1.40 1.65", "Se 3.94 -1.39 -1.65", "Se -4.02 1.43 1.68", "Se -3.94 1.44 -1.62", "W -0.55 -0.66 0.12", "W -2.27 2.31 0.06", "Se -2.45 4.23 1.68", "Se -2.42 4.19 -1.63", "W 0.59 2.28 0.05", "Se 2.31 1.32 1.66", "Se 2.20 1.29 -1.64", "W -0.82 5.20 0.03", "Se 0.81 4.20 1.68", "Se 0.76 4.15 -1.64", "W 4.03 2.32 -0.02", "W -2.40 -3.26 0.00", "Se -0.76 -4.20 1.66", "Se -0.75 -4.17 -1.66", "W 0.78 -3.07 0.02", "Se 2.39 -4.19 1.66", "W -3.95 -0.45 0.03", "Se -2.27 -1.40 1.75", "Se -2.17 -1.29 -1.64"], "top_of_the_path": ["Au -0.79 0.66 0.00", "W 2.24 -0.80 0.00", "Se 3.98 -1.44 1.66", "Se 3.98 -1.44 -1.66", "Se -4.04 1.49 1.69", "Se -4.04 1.49 -1.69", "W -0.63 -1.86 0.00", "W -2.52 2.55 0.00", "Se -2.45 4.34 1.71", "Se -2.45 4.34 -1.71", "W 0.80 2.53 0.00", "Se 2.29 1.28 1.62", "Se 2.29 1.28 -1.62", "W -0.82 5.25 0.00", "Se 0.80 4.31 1.71", "Se 0.80 4.31 -1.71", "W 4.03 2.33 0.00", "W -2.75 -3.38 0.00", "Se -0.71 -4.01 1.59", "Se -0.71 -4.01 -1.59", "W 1.29 -3.38 0.00", "Se 2.65 -4.33 1.79", "W -4.05 -0.38 0.00", "Se -2.45 -1.44 1.70", "Se -2.45 -1.44 -1.70"]}, "run_times": ["relaxation with r²SCAN+rVV10 in our DFT code (3 atoms): 8 s on 8 vCPUs (AMD EPYC).", "starting structures, relaxed by the learned potential PET-MAD-S 1.6 (77 atoms): 65 s on 4 vCPUs (AMD EPYC).", "r²SCAN+rVV10 relaxations in our DFT code, with searches for lower electronic states, 22 runs (77 to 78 atoms): 145 to 426 s each on 16 vCPUs (AMD EPYC).", "a search for resting places and paths, by the learned potential PET-MAD-S 1.6 (78 atoms): 921 s on 8 vCPUs (AMD EPYC).", "r²SCAN+rVV10 climbing elastic band in our DFT code, with a search for lower electronic states at its top, 3 runs (78 atoms): 945 to 3,202 s each on 16 vCPUs (AMD EPYC).", "single points in our DFT code, with searches for lower electronic states, by r²SCAN+rVV10, rev-vdW-DF2, RPBE, 4 runs (1 to 78 atoms): 32 to 1,198 s each on 16 vCPUs (AMD EPYC).", "HSE06+rVV10 single point in our DFT code, started from r²SCAN+rVV10's, with searches for lower electronic states, 4 runs (1 to 78 atoms): 14 to 48 s each on one H200.", "single points in our DFT code, with searches for lower electronic states, by r²SCAN+rVV10 (77 atoms): 385 s on 16 vCPUs (AMD EPYC).", "r²SCAN+rVV10 relaxation of the solid metal in our DFT code (1 atoms): 7 s on 8 vCPUs (AMD EPYC)."]}